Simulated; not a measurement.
{"formula": "Co4AlGe3", "space_group": "R3", "property": "plasma frequency and Fermi velocity", "method": {"name": "r²SCAN", "program": "The DFT code and BoltzTraP2 26.3.1", "known_error": "In our tests on 28 metals, its plasma frequencies missed the measured ones by 13% in the median and were mostly too high, most of all in the magnets Fe and FeSn, at 1.7 and 2.6 times the measured."}, "notes": ["BoltzTraP2 interpolated the bands from 342 irreducible k-points. The sums over the Fermi surface are at 300 K, without spin–orbit coupling. The plasma frequency is Drude's, unscreened. All electrons are taken to have one mean free path λ, which isn't calculated. Correlations that make electrons heavier are left out.", "These are the figures of the magnetic order that is given, and can change much with that order.", "The remaining notes are on the crystal's structure and ground state.", "r²SCAN puts the magnetic metals Cr, Fe and Co too low in energy beside many of their compounds, so one that has been made can seem unstable, most of all where that element is among its competing phases.", "r²SCAN can give a metal moments that are too large, or that the real one lacks, and can choose the wrong order."], "values": {"plasma_frequency_eV": 2.69, "rms_fermi_velocity_1e5_m_per_s": 4.02, "resistivity_times_mean_free_path_1e-16_ohm_m2": 31.0, "lowest_plasma_frequency_eV": 2.6, "highest_plasma_frequency_eV": 2.87, "resistivity_times_mean_free_path_along_best_axis_1e-16_ohm_m2": 25.8, "resistivity_times_mean_free_path_along_worst_axis_1e-16_ohm_m2": 34.4, "spin_polarisation_of_current_percent": 100}, "structure": {"cell": {"a": 6.46, "c": 8.062}, "sites": [["Co", "3a", 0, 0, 0], ["Co", "9b", 0.0146, 0.2581, 0.477], ["Al", "3a", 0, 0, 0.7009], ["Ge", "9b", 0.0985, 0.7114, 0.9111]], "relaxed_in": "r²SCAN", "starting_structure": "a calculated one, made by putting other elements into a structure from the Materials Project or the Crystallography Open Database and relaxing it with the learned potential PET-OMat"}, "ground_state": {"method": "r²SCAN", "program": "dft", "energy_above_hull_meV_per_atom": 54, "magnetic_order": "ferromagnetic"}, "notes_on_the_results": {"notes": ["The plasma frequency is 2.60 eV in the ab plane and 2.87 along c, with a root mean square of 2.69.", "The resistivity times λ is 34.4 × 10⁻¹⁶ Ω m² in the ab plane and 25.8 along c, with a harmonic mean of 31.0.", "The mean plasma frequency is 2.69 eV for the majority spin and 0.01 eV for the minority spin, which add in squares. In these sums the two spins have 0.21 and 0.00 states per eV and atom. With one relaxation time, the current's spin polarisation is 100%, in favour of the majority spin."]}, "run_times": {"this_property": ["r²SCAN single point with band energies, 3 runs (8 atoms, 896 k-points, spin-polarised): from 23 s (bands at 120 k-points) to 43 s (bands at 342 k-points) on 16 vCPUs (AMD EPYC), summing to 1.7 min.", "BoltzTraP2, band interpolation and Boltzmann transport, 2 runs (8 atoms): 5 s (5 bands, 120 irreducible k-points) and 5 s (6 bands, 342 irreducible k-points) on 4 vCPUs (AMD EPYC).", "Together these used 28 vCPU-minutes."]}}